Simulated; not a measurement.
{"material": "amorphous SiO₂/largely crystalline HfO₂ with an oxide layer of Ac", "family": "dipole layers between amorphous silica and largely crystalline hafnia", "design": {"dopant": "Ac", "codopant": null, "share": 50}, "added_cations_1e14_per_cm2": {"Ac": 7.26}, "method": "Learned potentials made this structure. NEP89 quenched the two films, and PET-MAD relaxed them, and then, with every mass set to 25 u, melted the middle of the stack at 5000 K, held it at 3200 K for 4.5 ps, cooled it to 1400 K in 9 ps and then to 100 K, and relaxed it. r²SCAN at 500 eV (PAW, Γ point, dipole correction) then relaxed it for up to 12 steps, towards 0.12 eV/Å. Atoms tagged 0 stayed where the potentials put them, and those tagged 2 moved as one body. The undoped stacks' and crystalline oxides' values were calculated beforehand in the DFT code, with the same PAW files. A threshold shift is the vacuum step of a blank, which is the same stack with a layer of HfO₂, less this stack's.", "check_against_measurements": "This method missed its check: for six elements, differences between mean shifts were 0.32 V off, where 0.25 was allowed and predicting no change gives 0.44. That supports a large change's direction, and not its size. The other quantities are unchecked. No measured shift was compared for Ac.", "limits": "There is no silicon channel, gate metal or fixed charge, and the layer was put at the interface by hand. The potentials have no explicit long-range electrostatics. PET-MAD's energies favour large dipoles more than r²SCAN's do, so it probably exaggerates differences between layers. The slab's free faces can set its gap. The melt's height is fixed by an assumed volume for each oxide, which the added thickness mostly repeats.", "note": "This is one small glass. Its step scatters from glass to glass by 0.6 to 1.2 V, depending on the layer, so only the mean of many is a prediction. A state's shares are as the DFT code divides it among the atoms, and another division would give other shares.", "zero_of_the_shifts": "The blank only adds HfO₂ to HfO₂, which should shift nothing, yet its vacuum step lies 0.26 ± 0.05 V from that of the stack with no layer, for an unknown cause. So the zero of these shifts is unsure by about that much, and those from the blank were mostly more negative than the measured ones.", "threshold_shift_of_all_cells_V": {"mean": -0.705, "standard_error": 0.076, "cells": 128, "mean_from_the_stack_with_no_layer": -0.44}, "r2SCAN": {"vacuum_step_hafnia_less_silica_eV": -0.353, "slab_gap_eV": 4.397, "highest_filled_state_shares": {"O": 0.94, "Si": 0.01, "Hf": 0.02, "Ac": 0.02}, "lowest_empty_state_shares": {"O": 0.41, "Si": 0.0, "Hf": 0.58, "Ac": 0.01}, "threshold_shift_V": -0.663, "largest_force_left_eV_per_angstrom": 0.211, "dopants": {"Ac": {"effective_coordination_number": 6.06, "oxygen_bond_angstrom": 2.533, "share_of_its_oxygens_on_Si": 0.56, "share_of_its_oxygens_on_Hf": 0.54}}, "Si_O_Si_bridges": 39, "oxygens_on_one_Si": 18, "O_O_bonds": 0}, "structure_from_the_learned_potentials": {"cell_angstrom": [10.5, 10.5, 30.0], "elements": "O Si O O O Si Si Si Si O O Si O O O O Si O O O O O O Si O Si O O O O O Si O O O O Si O O Si O O Si O Si Si O O O Si Si Si Si O Si Si O Si O O O Si Si O O O O O O O O O O Hf O O O Hf Hf Hf O O O Hf O O O O Hf Hf Hf Hf O Hf Hf O O O O O Hf Hf O O O Hf Hf Hf O O O O O O O Hf O O O O O O O Hf O O Hf Hf Hf O O Hf O O O O Hf O O O O O O Hf Ac O O Ac Ac Ac O O O Ac O O Ac O Ac O O O O Ac", "tags": "10011101111111000001100011010111011110101011100001010001110100000111000122221112212121111111212211222121222122221112111221121212211122112211221211111111111111111111", "positions_angstrom": [[5.85, 9.169, 12.709], [4.524, 10.298, 5.912], [1.972, 4.996, 6.458], [3.088, 10.416, 9.822], [2.397, 5.386, 10.82], [4.277, 2.664, 12.364], [3.104, 3.962, 7.028], [5.029, 7.119, 15.91], [6.289, 9.432, 11.203], [9.836, 8.714, 12.754], [4.518, 8.131, 14.791], [10.448, 6.278, 16.312], [4.295, 3.686, 11.102], [7.764, 2.538, 10.154], [4.598, 0.019, 7.55], [3.506, 0.895, 5.249], [0.924, 6.164, 6.923], [7.426, 4.479, 6.305], [9.435, 8.549, 8.622], [2.757, 5.45, 13.596], [6.627, 0.509, 11.082], [1.912, 10.171, 6.853], [0.801, 6.593, 8.492], [9.848, 1.529, 6.256], [9.111, 5.704, 17.067], [10.494, 7.763, 11.704], [3.828, 8.836, 5.688], [8.809, 1.262, 12.348], [4.62, 3.964, 6.361], [1.519, 1.399, 11.492], [4.754, 6.172, 10.002], [0.0, 7.617, 9.408], [3.237, 8.404, 8.206], [4.11, 1.131, 11.818], [9.646, 6.85, 10.582], [0.923, 6.702, 12.509], [2.737, 0.273, 11.367], [7.57, 10.186, 7.505], [0.85, 3.987, 12.302], [2.565, 8.672, 6.732], [10.033, 7.082, 14.975], [9.697, 3.078, 6.663], [9.271, 1.408, 13.918], [7.488, 8.422, 10.945], [1.801, 5.333, 12.309], [2.15, 1.126, 6.132], [9.974, 0.565, 7.569], [9.91, 5.659, 6.539], [6.497, 2.114, 6.892], [3.76, 4.949, 10.054], [7.138, 0.727, 6.322], [8.081, 1.156, 10.903], [8.919, 4.444, 7.011], [8.658, 4.427, 8.629], [4.135, 9.626, 8.835], [7.409, 3.989, 9.615], [5.328, 9.119, 9.823], [1.314, 2.492, 12.682], [6.092, 4.233, 8.507], [2.628, 9.669, 12.539], [2.488, 2.455, 7.028], [8.942, 10.105, 8.387], [6.124, 3.7, 6.964], [1.508, 7.546, 6.249], [8.492, 1.073, 5.477], [7.23, 5.079, 10.719], [8.903, 0.236, 9.867], [0.864, 8.494, 10.476], [3.309, 4.565, 8.493], [6.03, 0.002, 5.376], [0.724, 1.404, 5.399], [5.367, 2.596, 13.583], [3.504, 2.848, 22.933], [5.254, 3.965, 23.215], [0.008, 5.375, 22.733], [5.248, 5.336, 24.684], [4.04, 7.101, 19.829], [7.951, 10.435, 17.348], [7.285, 5.739, 20.609], [7.007, 1.382, 24.324], [7.005, 0.125, 22.742], [5.267, 1.522, 20.796], [1.753, 0.086, 24.696], [6.446, 2.247, 15.472], [7.002, 8.099, 22.925], [5.159, 9.455, 21.031], [1.858, 9.405, 21.061], [0.796, 4.9, 15.996], [2.958, 0.63, 17.231], [3.336, 0.298, 20.61], [10.449, 5.078, 20.621], [1.942, 2.954, 19.246], [3.493, 5.376, 22.733], [6.836, 0.377, 20.739], [8.758, 3.964, 23.218], [8.751, 5.338, 24.685], [1.628, 2.216, 17.263], [0.325, 1.986, 13.872], [8.76, 0.086, 24.694], [5.255, 0.086, 24.698], [5.252, 9.216, 23.225], [3.388, 5.48, 20.595], [3.502, 0.124, 22.741], [3.535, 1.683, 19.0], [0.007, 2.849, 22.935], [3.498, 6.627, 24.318], [1.755, 3.966, 23.221], [9.947, 0.676, 20.587], [0.006, 0.126, 22.737], [0.001, 8.1, 22.928], [5.258, 2.529, 24.744], [1.747, 7.779, 24.748], [8.637, 4.289, 21.143], [5.607, 3.723, 16.408], [3.43, 9.723, 18.75], [3.506, 1.379, 24.324], [9.261, 6.58, 20.076], [1.502, 6.366, 20.286], [8.278, 8.473, 16.982], [1.757, 2.528, 24.751], [5.253, 7.776, 24.746], [0.085, 3.773, 19.047], [6.601, 10.221, 18.785], [7.0, 6.629, 24.314], [8.31, 1.7, 20.448], [6.997, 5.375, 22.729], [5.126, 8.517, 19.182], [8.753, 9.217, 23.221], [0.007, 1.378, 24.325], [8.792, 9.61, 21.067], [6.848, 7.435, 19.491], [7.39, 6.726, 17.557], [7.009, 2.85, 22.93], [8.748, 7.779, 24.745], [7.599, 2.011, 17.25], [5.372, 4.69, 20.906], [1.751, 9.217, 23.221], [3.5, 8.1, 22.934], [7.147, 5.01, 18.74], [1.828, 3.997, 21.091], [1.751, 5.337, 24.695], [8.756, 2.529, 24.751], [9.704, 0.127, 18.591], [0.001, 6.631, 24.318], [0.497, 8.22, 19.329], [5.469, 7.886, 17.3], [6.549, 6.507, 15.664], [1.935, 7.857, 14.624], [8.086, 8.493, 14.281], [5.66, 3.116, 18.855], [2.848, 2.715, 13.296], [9.252, 0.101, 14.861], [4.351, 1.477, 16.172], [4.436, 10.381, 14.144], [3.773, 6.174, 16.184], [2.448, 9.923, 15.775], [6.815, 6.901, 9.386], [3.394, 4.326, 18.906], [9.758, 3.191, 16.878], [1.437, 1.355, 20.396], [8.344, 2.553, 14.663], [0.885, 7.304, 17.147], [6.679, 0.147, 15.633], [3.184, 4.043, 15.619]]}, "structure_after_r2SCAN": {"cell_angstrom": [10.5, 10.5, 30.0], "elements": "O Si O O O Si Si Si Si O O Si O O O O Si O O O O O O Si O Si O O O O O Si O O O O Si O O Si O O Si O Si Si O O O Si Si Si Si O Si Si O Si O O O Si Si O O O O O O O O O O Hf O O O Hf Hf Hf O O O Hf O O O O Hf Hf Hf Hf O Hf Hf O O O O O Hf Hf O O O Hf Hf Hf O O O O O O O Hf O O O O O O O Hf O O Hf Hf Hf O O Hf O O O O Hf O O O O O O Hf Ac O O Ac Ac Ac O O O Ac O O Ac O Ac O O O O Ac", "tags": "10011101111111000001100011010111011110101011100001010001110100000111000122221112212121111111212211222121222122221112111221121212211122112211221211111111111111111111", "positions_angstrom": [[5.567, 9.574, 12.677], [4.524, 10.298, 5.912], [1.972, 4.996, 6.458], [3.068, 10.481, 9.732], [2.359, 5.766, 10.657], [4.047, 2.876, 12.235], [3.104, 3.962, 7.028], [4.897, 7.5, 15.822], [6.105, 9.54, 11.205], [9.812, 9.066, 12.623], [4.329, 8.556, 14.759], [10.079, 6.58, 15.969], [4.111, 3.926, 11.034], [7.803, 2.514, 10.018], [4.598, 0.019, 7.55], [3.506, 0.895, 5.249], [0.924, 6.164, 6.923], [7.426, 4.479, 6.305], [9.435, 8.549, 8.622], [2.727, 5.59, 13.365], [6.475, 0.544, 10.748], [1.912, 10.171, 6.853], [0.801, 6.593, 8.492], [9.848, 1.529, 6.256], [8.742, 6.007, 16.709], [10.45, 8.011, 11.682], [3.828, 8.836, 5.688], [8.444, 1.21, 12.336], [4.62, 3.964, 6.361], [1.375, 1.611, 11.229], [4.809, 6.273, 9.839], [0.029, 7.643, 9.404], [3.237, 8.404, 8.206], [3.95, 1.373, 11.627], [9.597, 7.003, 10.599], [0.838, 6.905, 12.472], [2.602, 0.468, 11.218], [7.57, 10.186, 7.505], [0.793, 4.212, 11.995], [2.565, 8.672, 6.732], [9.687, 7.426, 14.673], [9.697, 3.078, 6.663], [8.994, 1.698, 13.801], [7.322, 8.499, 11.272], [1.727, 5.57, 12.126], [2.15, 1.126, 6.132], [9.974, 0.565, 7.569], [9.91, 5.659, 6.539], [6.497, 2.114, 6.892], [3.709, 5.16, 9.976], [7.138, 0.727, 6.322], [7.948, 1.135, 10.801], [8.919, 4.444, 7.011], [8.658, 4.427, 8.629], [4.135, 9.626, 8.835], [7.39, 3.984, 9.596], [5.289, 9.058, 9.809], [1.124, 2.693, 12.43], [6.092, 4.233, 8.507], [2.422, 9.929, 12.42], [2.488, 2.455, 7.028], [8.942, 10.105, 8.387], [6.124, 3.7, 6.964], [1.508, 7.546, 6.249], [8.492, 1.073, 5.477], [7.227, 5.004, 10.765], [8.884, 0.188, 9.881], [0.879, 8.582, 10.404], [3.309, 4.565, 8.493], [6.03, 0.002, 5.376], [0.724, 1.404, 5.399], [5.144, 2.826, 13.413], [2.889, 3.557, 22.703], [4.639, 4.674, 22.984], [-0.608, 6.084, 22.502], [4.632, 6.045, 24.453], [3.666, 7.653, 19.683], [7.598, 10.918, 17.107], [6.439, 6.255, 20.419], [6.392, 2.091, 24.093], [6.39, 0.834, 22.512], [4.814, 2.128, 20.503], [1.138, 0.795, 24.465], [6.191, 2.676, 15.228], [6.386, 8.808, 22.694], [4.612, 10.09, 20.827], [1.219, 10.092, 20.807], [0.471, 5.254, 15.606], [2.505, 1.126, 17.066], [2.806, 0.855, 20.385], [9.864, 5.788, 20.228], [1.403, 3.53, 19.059], [2.877, 6.085, 22.502], [6.386, 0.981, 20.482], [8.142, 4.673, 22.987], [8.136, 6.047, 24.454], [1.191, 2.707, 17.063], [0.031, 2.238, 13.538], [8.144, 0.795, 24.464], [4.639, 0.796, 24.467], [4.636, 9.926, 22.994], [2.76, 6.103, 20.344], [2.886, 0.833, 22.51], [2.974, 2.214, 18.837], [-0.609, 3.558, 22.704], [2.882, 7.336, 24.088], [1.14, 4.675, 22.99], [9.487, 1.246, 20.378], [-0.609, 0.835, 22.506], [-0.615, 8.809, 22.697], [4.643, 3.238, 24.513], [1.132, 8.488, 24.517], [8.06, 5.126, 20.909], [5.304, 4.17, 16.052], [2.977, 10.22, 18.563], [2.89, 2.088, 24.093], [8.861, 7.136, 19.15], [0.959, 7.075, 20.084], [8.141, 8.993, 16.95], [1.142, 3.237, 24.521], [4.637, 8.485, 24.515], [-0.422, 4.368, 18.793], [6.186, 10.749, 18.547], [6.384, 7.338, 24.083], [7.864, 2.316, 20.256], [6.382, 6.084, 22.498], [4.746, 9.076, 19.0], [8.137, 9.926, 22.99], [-0.609, 2.086, 24.094], [8.204, 10.253, 20.875], [6.444, 8.049, 19.558], [7.298, 7.247, 17.579], [6.393, 3.559, 22.7], [8.132, 8.488, 24.514], [7.236, 2.485, 17.036], [4.728, 5.19, 20.77], [1.135, 9.926, 22.991], [2.885, 8.808, 22.703], [6.484, 5.585, 18.544], [1.195, 4.678, 20.852], [1.136, 6.046, 24.464], [8.14, 3.238, 24.52], [9.341, 0.729, 18.385], [-0.615, 7.34, 24.087], [0.119, 8.868, 18.752], [5.264, 8.235, 17.259], [6.45, 7.036, 15.555], [1.807, 8.107, 14.577], [7.84, 8.838, 14.057], [5.127, 3.591, 18.503], [2.615, 2.833, 13.163], [8.969, 0.577, 14.956], [3.98, 1.944, 16.131], [4.112, 10.786, 14.098], [3.618, 6.541, 16.014], [2.093, 10.31, 15.685], [6.973, 6.959, 9.564], [2.846, 4.894, 18.705], [9.402, 3.582, 16.579], [0.924, 2.037, 20.309], [8.071, 2.939, 14.366], [0.569, 7.573, 16.806], [6.333, 0.58, 15.443], [2.875, 4.404, 15.454]]}, "run_times": ["melt and quench of 2 cells with the learned potential PET-MAD, 64 runs (164 atoms): 2,915 to 5,634 s each on 4 vCPUs (AMD EPYC, Intel Xeon).", "r²SCAN relaxation, 128 runs (164 atoms): 361 to 2,056 s each on 16 vCPUs (AMD EPYC, Intel Xeon).", "HSE06 single point, 4 runs (164 atoms): 862 to 1,192 s each on 16 vCPUs (AMD EPYC)."]}